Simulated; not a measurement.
{"film": "amorphous InGaZnO₄ (cooled at 3 K/ps)", "defect": "none", "method": "Plane-wave PAW DFT in VASP 6.6.1, with the potentials In_d, Ga_d_GW, Zn, O and H, at 450 eV, in a periodic amorphous cell of about 72 metal atoms, made self-consistent at the one k-point (¼, ¼, ¼). Each run begins with a rough one in PBEsol, which in a charged cell gives a BRMIX warning, as it starts from neutral atoms. Every run is a single point at a structure that r²SCAN relaxed in our DFT code, in a cell that a learned potential had quenched. The O K edge is the absorption of X-rays by one O's 1s electron, in the dipole approximation, as the mean of three polarisations. The cell is made self-consistent, without spin, with a whole 1s electron or half of one taken from that O and from the cell, in the meta-GGA r²SCAN or LAK. With that density held, the empty levels are found at four special k-points. A line's energy is its level, plus the cost in total energy of the whole hole in the same functional, plus one constant for each method, which puts crystalline ZnO's highest peak at 537.6 eV, the median of seven published spectra, which span 1.1 eV. Lines are Gaussians, 1 eV wide at half height, and there are no vibrations or excitations of a second electron. Everything is for 528 to 548 eV. The edge is where the cross-section first reaches 0.25 Mb, the mean energy is weighted by it, and a peak is a maximum that stands out by 3% of the highest. An initial-state shift is the depth of r²SCAN's 1s level with no hole, less the mean in the perfect cell. The O were drawn at random. In, Ga and Zn count as bonded to O within 2.65, 2.35 and 2.5 Å, and to H within 2.45, 2.2 and 2.25, and H to O within 1.3.", "film's_making": "The film is modelled by 8 cubic, periodic and stoichiometric cells of 168 atoms, with no surface and no hydrogen of their own. A learned potential cooled each from a melt, at 3 K/ps from 1,900 to 700 K, at no pressure. r²SCAN relaxed the cells to zero pressure, though a cube keeps a shear stress of about 1 GPa, and aged them: it put a vacancy (neutral, and +2) or a proton at each O, or a hydride beside each metal atom, relaxed, undid that and relaxed again, and kept any form that was over 0.04 eV lower with no O–O or metal–metal bond. A wider search can still find lower ones. A sputtered or ALD film isn't made so, and its structure may differ.", "known_errors": "At three sites in r²SCAN with a whole hole, a 3×3×3 mesh in place of the four k-points changed the cross-section by 1% on average, and moved the edge and peaks by at most 0.1 eV, though a faint peak can come or go. No larger cell was tried, and no second code has repeated a spectrum.", "lab_check": "Six measured peaks of crystalline β-Ga₂O₃, In₂O₃ and Mg(OH)₂ were compared with our nearest ones. On the scale that we had fixed beforehand, from the highest peaks of ZnO and MgO, r²SCAN's with a whole hole were 1.0 eV off on average, or 30% of the peaks' spacing, which misses our bar of 15%. That matched different peaks of MgO, so after seeing the spectra we set the scale here on ZnO alone. On it the miss is 0.5 eV (15%) with a whole hole in either functional, which is no fresh test. Half a hole does as well on the oxides, but gives no separate first peak in the hydroxide. The heights weren't checked, and we found no measured spectrum of a film like these or of a defect.", "series": "O K edges: perfect cells of amorphous InGaZnO₄ (cooled at 3 K/ps)", "cell": {"name": "cell 2", "atoms": "In24 Ga24 Zn24 O96", "side_Å": 12.95, "film's_density_g/cm³": 5.88}, "atoms": [{"O": "atom 78", "neighbours_(and_how_many_O_each_metal_has)": "Ga at 1.88 Å (4 O), In at 2.22 Å (6 O), In at 2.28 Å (5 O), In at 2.31 Å (6 O)", "initial-state_shift_in_r²SCAN_eV": 0.11, "cross-section_in_Mb_at_every_0.5_eV_from_528_eV": {"r²SCAN, whole hole": "0.00 0.00 0.00 0.00 0.00 0.00 0.01 0.05 0.16 0.42 0.85 1.22 1.25 1.00 0.77 0.68 0.63 0.54 0.55 0.63 0.71 0.85 1.01 0.96 0.72 0.55 0.48 0.46 0.42 0.34 0.29 0.29 0.27 0.23 0.23 0.26 0.29 0.30 0.32 0.34 0.35"}, "peaks_in_eV_(and_Mb)": {"r²SCAN, whole hole": "533.8 (1.28), 539.1 (1.03)", "r²SCAN, half a hole": "533.9 (1.14), 539.1 (1.29)", "LAK, whole hole": "533.7 (1.25), 539.1 (0.99)"}, "edge_eV": {"r²SCAN, whole hole": 532.22, "r²SCAN, half a hole": 532.11, "LAK, whole hole": 532.18}, "mean_energy_eV": {"r²SCAN, whole hole": 538.31, "r²SCAN, half a hole": 538.59, "LAK, whole hole": 538.32}}, {"O": "atom 145", "neighbours_(and_how_many_O_each_metal_has)": "Ga at 1.84 Å (4 O), Ga at 1.86 Å (4 O), In at 2.19 Å (5 O)", "initial-state_shift_in_r²SCAN_eV": 0.18, "cross-section_in_Mb_at_every_0.5_eV_from_528_eV": {"r²SCAN, whole hole": "0.00 0.00 0.00 0.00 0.00 0.00 0.01 0.05 0.13 0.29 0.50 0.80 1.09 1.14 1.10 1.11 0.97 0.79 0.70 0.71 0.69 0.67 0.70 0.67 0.57 0.47 0.43 0.37 0.32 0.28 0.29 0.32 0.36 0.38 0.37 0.35 0.34 0.37 0.41 0.41 0.38"}, "peaks_in_eV_(and_Mb)": {"r²SCAN, whole hole": "534.3 (1.15), 544.5 (0.38), 547.2 (0.42)", "r²SCAN, half a hole": "535.7 (1.20), 538.9 (0.93), 544.3 (0.45), 546.9 (0.46)", "LAK, whole hole": "534.4 (1.15), 547.0 (0.41)"}, "edge_eV": {"r²SCAN, whole hole": 532.4, "r²SCAN, half a hole": 532.48, "LAK, whole hole": 532.35}, "mean_energy_eV": {"r²SCAN, whole hole": 538.58, "r²SCAN, half a hole": 538.93, "LAK, whole hole": 538.51}}, {"O": "atom 167", "neighbours_(and_how_many_O_each_metal_has)": "Ga at 1.80 Å (4 O), Zn at 1.92 Å (4 O), In at 2.09 Å (6 O)", "initial-state_shift_in_r²SCAN_eV": -0.3, "cross-section_in_Mb_at_every_0.5_eV_from_528_eV": {"r²SCAN, whole hole": "0.00 0.00 0.00 0.00 0.00 0.01 0.03 0.09 0.17 0.36 0.63 0.79 0.86 0.87 0.73 0.77 0.86 0.81 0.82 0.93 0.96 0.85 0.77 0.74 0.64 0.51 0.42 0.36 0.32 0.32 0.33 0.34 0.38 0.43 0.44 0.41 0.36 0.33 0.32 0.33 0.32"}, "peaks_in_eV_(and_Mb)": {"r²SCAN, whole hole": "534.3 (0.89), 536.0 (0.86), 537.8 (0.97), 544.9 (0.44)", "r²SCAN, half a hole": "534.1 (0.89), 537.7 (1.10), 544.5 (0.53)", "LAK, whole hole": "534.3 (0.89), 535.9 (0.83), 537.9 (0.91), 544.9 (0.43)"}, "edge_eV": {"r²SCAN, whole hole": 532.26, "r²SCAN, half a hole": 532.2, "LAK, whole hole": 532.21}, "mean_energy_eV": {"r²SCAN, whole hole": 538.7, "r²SCAN, half a hole": 539.06, "LAK, whole hole": 538.65}}, {"O": "atom 132", "neighbours_(and_how_many_O_each_metal_has)": "Zn at 2.03 Å (4 O), In at 2.14 Å (5 O), In at 2.16 Å (5 O), In at 2.20 Å (6 O)", "initial-state_shift_in_r²SCAN_eV": 0.7, "cross-section_in_Mb_at_every_0.5_eV_from_528_eV": {"r²SCAN, whole hole": "0.00 0.00 0.00 0.00 0.00 0.01 0.04 0.11 0.30 0.76 1.06 1.03 0.96 0.88 0.78 0.69 0.61 0.55 0.57 0.64 0.76 0.80 0.78 0.71 0.66 0.58 0.46 0.38 0.33 0.30 0.32 0.36 0.35 0.31 0.30 0.29 0.30 0.34 0.36 0.36 0.36"}, "peaks_in_eV_(and_Mb)": {"r²SCAN, whole hole": "533.1 (1.07), 538.5 (0.80), 543.7 (0.37)", "r²SCAN, half a hole": "533.5 (1.14), 538.8 (1.01)", "LAK, whole hole": "533.0 (1.02), 538.5 (0.74), 543.6 (0.36)"}, "edge_eV": {"r²SCAN, whole hole": 531.91, "r²SCAN, half a hole": 531.75, "LAK, whole hole": 531.85}, "mean_energy_eV": {"r²SCAN, whole hole": 538.3, "r²SCAN, half a hole": 538.46, "LAK, whole hole": 538.27}}, {"O": "atom 118", "neighbours_(and_how_many_O_each_metal_has)": "Zn at 1.95 Å (4 O), Ga at 1.97 Å (4 O), Zn at 2.02 Å (4 O), Zn at 2.18 Å (5 O)", "initial-state_shift_in_r²SCAN_eV": 0.36, "cross-section_in_Mb_at_every_0.5_eV_from_528_eV": {"r²SCAN, whole hole": "0.00 0.00 0.00 0.00 0.00 0.00 0.02 0.06 0.18 0.41 0.70 0.85 0.92 1.08 1.14 1.01 0.89 0.83 0.88 1.05 1.05 0.79 0.56 0.51 0.47 0.41 0.36 0.33 0.31 0.30 0.33 0.34 0.32 0.31 0.34 0.34 0.34 0.33 0.33 0.33 0.31"}, "peaks_in_eV_(and_Mb)": {"r²SCAN, whole hole": "534.9 (1.15), 537.7 (1.09), 543.3 (0.34)", "r²SCAN, half a hole": "535.1 (1.18), 537.9 (1.37)", "LAK, whole hole": "534.8 (1.08), 537.7 (1.07), 545.3 (0.34)"}, "edge_eV": {"r²SCAN, whole hole": 532.18, "r²SCAN, half a hole": 532.09, "LAK, whole hole": 532.05}, "mean_energy_eV": {"r²SCAN, whole hole": 538.28, "r²SCAN, half a hole": 538.6, "LAK, whole hole": 538.22}}, {"O": "atom 142", "neighbours_(and_how_many_O_each_metal_has)": "Ga at 1.87 Å (4 O), Zn at 1.99 Å (4 O), In at 2.04 Å (5 O)", "initial-state_shift_in_r²SCAN_eV": 0.12, "cross-section_in_Mb_at_every_0.5_eV_from_528_eV": {"r²SCAN, whole hole": "0.00 0.00 0.00 0.00 0.00 0.04 0.14 0.23 0.31 0.43 0.65 0.80 0.87 0.97 1.01 0.92 0.85 0.83 0.84 0.82 0.73 0.63 0.58 0.55 0.47 0.38 0.32 0.31 0.33 0.32 0.32 0.33 0.37 0.40 0.41 0.37 0.36 0.36 0.36 0.37 0.37"}, "peaks_in_eV_(and_Mb)": {"r²SCAN, whole hole": "534.9 (1.01), 544.8 (0.41)", "r²SCAN, half a hole": "535.7 (1.10), 544.4 (0.48)", "LAK, whole hole": "534.7 (1.00), 544.7 (0.41)"}, "edge_eV": {"r²SCAN, whole hole": 531.64, "r²SCAN, half a hole": 531.5, "LAK, whole hole": 531.67}, "mean_energy_eV": {"r²SCAN, whole hole": 538.37, "r²SCAN, half a hole": 538.63, "LAK, whole hole": 538.27}}, {"O": "atom 97", "neighbours_(and_how_many_O_each_metal_has)": "Zn at 1.95 Å (4 O), In at 2.01 Å (4 O), In at 2.09 Å (5 O)", "initial-state_shift_in_r²SCAN_eV": -0.14, "cross-section_in_Mb_at_every_0.5_eV_from_528_eV": {"r²SCAN, whole hole": "0.00 0.00 0.00 0.00 0.02 0.10 0.25 0.45 0.76 0.99 0.95 0.81 0.71 0.62 0.63 0.62 0.55 0.46 0.47 0.54 0.62 0.66 0.68 0.64 0.53 0.45 0.45 0.44 0.41 0.41 0.39 0.37 0.33 0.31 0.32 0.34 0.35 0.34 0.37 0.41 0.45"}, "peaks_in_eV_(and_Mb)": {"r²SCAN, whole hole": "532.6 (1.00), 539.0 (0.68)", "r²SCAN, half a hole": "532.9 (1.15), 535.3 (0.77), 539.0 (0.86)", "LAK, whole hole": "532.5 (0.99), 538.3 (0.63)"}, "edge_eV": {"r²SCAN, whole hole": 530.99, "r²SCAN, half a hole": 531.06, "LAK, whole hole": 530.91}, "mean_energy_eV": {"r²SCAN, whole hole": 538.2, "r²SCAN, half a hole": 538.33, "LAK, whole hole": 538.13}}, {"O": "atom 159", "neighbours_(and_how_many_O_each_metal_has)": "Ga at 1.90 Å (4 O), Zn at 1.99 Å (4 O), Zn at 2.19 Å (5 O), In at 2.25 Å (6 O)", "initial-state_shift_in_r²SCAN_eV": 0.52, "cross-section_in_Mb_at_every_0.5_eV_from_528_eV": {"r²SCAN, whole hole": "0.00 0.00 0.00 0.00 0.00 0.00 0.01 0.05 0.14 0.33 0.64 0.94 1.07 1.01 0.92 0.87 0.95 1.06 1.05 0.95 0.91 0.85 0.70 0.56 0.50 0.48 0.41 0.34 0.32 0.32 0.31 0.29 0.28 0.28 0.29 0.27 0.25 0.25 0.27 0.29 0.33"}, "peaks_in_eV_(and_Mb)": {"r²SCAN, whole hole": "534.0 (1.07), 536.7 (1.07)", "r²SCAN, half a hole": "534.0 (0.97), 536.6 (1.19), 538.1 (1.21)", "LAK, whole hole": "534.0 (1.06), 536.6 (1.04)"}, "edge_eV": {"r²SCAN, whole hole": 532.32, "r²SCAN, half a hole": 532.22, "LAK, whole hole": 532.3}, "mean_energy_eV": {"r²SCAN, whole hole": 538.15, "r²SCAN, half a hole": 538.5, "LAK, whole hole": 538.12}}], "mean_spectrum_of_those_atoms": {"cross-section_in_Mb_at_every_0.5_eV_from_528_eV": {"r²SCAN, whole hole": "0.00 0.00 0.00 0.00 0.00 0.02 0.06 0.14 0.27 0.50 0.75 0.90 0.97 0.95 0.89 0.84 0.79 0.73 0.73 0.78 0.80 0.76 0.72 0.67 0.57 0.48 0.42 0.37 0.34 0.32 0.32 0.33 0.33 0.33 0.34 0.33 0.32 0.33 0.34 0.36 0.36", "r²SCAN, half a hole": "0.00 0.00 0.00 0.00 0.01 0.03 0.08 0.16 0.29 0.49 0.68 0.82 0.91 0.92 0.93 0.95 0.92 0.86 0.87 0.93 0.98 0.98 0.97 0.90 0.78 0.66 0.56 0.50 0.45 0.42 0.41 0.40 0.40 0.40 0.39 0.38 0.37 0.38 0.39 0.39 0.38", "LAK, whole hole": "0.00 0.00 0.00 0.00 0.01 0.03 0.07 0.15 0.30 0.53 0.76 0.90 0.95 0.94 0.87 0.81 0.76 0.71 0.71 0.75 0.76 0.72 0.68 0.63 0.54 0.46 0.40 0.36 0.33 0.32 0.32 0.33 0.33 0.32 0.33 0.32 0.32 0.32 0.34 0.35 0.35"}, "peaks_in_eV_(and_Mb)": {"r²SCAN, whole hole": "534.1 (0.97), 537.9 (0.81)", "r²SCAN, half a hole": "535.5 (0.95), 538.6 (0.98)", "LAK, whole hole": "534.1 (0.95), 537.8 (0.77)"}, "edge_eV": {"r²SCAN, whole hole": 531.95, "r²SCAN, half a hole": 531.86, "LAK, whole hole": 531.87}, "mean_energy_eV": {"r²SCAN, whole hole": 538.36, "r²SCAN, half a hole": 538.64, "LAK, whole hole": 538.31}}, "run_times": ["r²SCAN ground state, with core levels and field gradients, in VASP (168 atoms): 777 s on 16 vCPUs (AMD EPYC).", "r²SCAN single point with a core hole, and its absorption at that density, in VASP, 8 runs (168 atoms): 1,609 to 2,961 s each on 16 vCPUs (AMD EPYC, Intel Xeon).", "r²SCAN single point with half a core hole, and its absorption at that density, in VASP, 8 runs (168 atoms): 1,392 to 4,344 s each on 16 vCPUs (AMD EPYC, Intel Xeon).", "LAK single point with a core hole, and its absorption at that density, in VASP, 8 runs (168 atoms): 1,653 to 3,321 s each on 16 vCPUs (AMD EPYC, Intel Xeon).", "LAK ground state, with core levels and field gradients, in VASP (168 atoms): 940 s on 16 vCPUs (AMD EPYC)."]}